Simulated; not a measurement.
{"formula": "Y2CuAgSn2", "space_group": "Pm", "property": "orbital make-up of the electronic states", "method": {"name": "r²SCAN, with Löwdin's projections of the states", "program": "our DFT code", "known_error": "In our tests on 61 crystals, our DFT code and VASP agreed within 0.05 eV on a centre and 1 point on a share nine times in ten, but another choice of orbitals often changes a share by 10 to 60% of itself, and typically moves a centre by 0.1 eV, or by 0.3 for an early metal's d and 0.7 for a metal's p."}, "notes": ["Our DFT code projects the states on free atoms' orbitals, made orthogonal by Löwdin's method, and our own script averages over energy, so counts and shares are approximate.", "A shell's centre is the mean energy of the middle 80% of its filled states, over all its element's atoms, and its marks are the means around their 10% and 90% points. Its count includes its share of the bonds, so a formally empty shell has one too.", "Energies are from the Fermi level, and states are counted down to −12 eV, or −17 for Y 4d, Sn 5s and Sn 5p. A shell may have gaps between its marks, so its centre is a mean and needn't be a level. Weight in a distant band can pull a mark far out, and the centre too.", "Densities of states are of both spins, and are converged to about 5%, except beside narrow peaks and in dips. Those at the Fermi level are averaged over about 0.1 eV, so beside a steep edge they take in its tail.", "The rest of the states lies in shells that aren't named, such as most elements' outer s, or in no orbital, as between the atoms. Most metals' empty p shells aren't projected on, so their neighbours' counts and shares take in part of that weight.", "The d shell of Y is wide enough to take in part of the neighbours' states, so its weight in the filled states and at the Fermi level can be too high.", "These states are calculated without spin–orbit coupling, which would split Sn 5p."], "values": {"filled_shells": {"Y 4d": {"electrons_per_atom": 2.1, "centre_eV": -2.43, "lower_mark_eV": -6.6, "upper_mark_eV": -0.7}, "Cu 3d": {"electrons_per_atom": 9.7, "centre_eV": -3.56, "lower_mark_eV": -3.9, "upper_mark_eV": -3.0}, "Ag 4d": {"electrons_per_atom": 9.7, "centre_eV": -5.75, "lower_mark_eV": -6.1, "upper_mark_eV": -5.3}, "Sn 5s": {"electrons_per_atom": 1.4, "centre_eV": -7.66, "lower_mark_eV": -8.6, "upper_mark_eV": -3.9}, "Sn 5p": {"electrons_per_atom": 3.3, "centre_eV": -2.3, "lower_mark_eV": -4.9, "upper_mark_eV": -1.0}}, "states_at_the_fermi_level_per_eV_per_atom": 0.13, "mean_states_per_eV_per_atom_in_ranges_from_the_fermi_level": {"−1.5 to 0 eV": 0.56, "−0.3 to 0 eV": 0.11, "0 to 0.3 eV": 0.12, "0 to 1.5 eV": 0.27}, "shares_at_the_fermi_level_percent": {"Y 4d": 65, "Sn 5p": 22, "Cu 3d": 3, "Ag 4d": 2, "the rest": 7}, "states_at_the_fermi_level_per_eV_per_atom_of_its_element": {"Y 4d": 0.25, "Cu 3d": 0.025, "Ag 4d": 0.016, "Sn 5s": 0.001, "Sn 5p": 0.086}}, "structure": {"cell": {"a": 8.074, "b": 4.649, "c": 15.436, "beta": 99.83}, "sites": [["Y", "1a", 0, 0, 0], ["Y", "1a", 0.2421, 0, 0.7501], ["Y", "1a", 0.4909, 0, 0.5021], ["Y", "1a", 0.7469, 0, 0.2443], ["Y", "1b", 0.0061, 0.5, 0.5041], ["Y", "1b", 0.2465, 0.5, 0.2442], ["Y", "1b", 0.5022, 0.5, 0.0035], ["Y", "1b", 0.7605, 0.5, 0.7559], ["Cu", "1a", 0.1851, 0, 0.5651], ["Cu", "1a", 0.688, 0, 0.0603], ["Cu", "1a", 0.9393, 0, 0.8154], ["Cu", "1b", 0.186, 0.5, 0.0599], ["Ag", "1a", 0.435, 0, 0.3117], ["Ag", "1b", 0.4382, 0.5, 0.8141], ["Ag", "1b", 0.6872, 0.5, 0.5656], ["Ag", "1b", 0.9366, 0.5, 0.3127], ["Sn", "1a", 0.1237, 0, 0.3791], ["Sn", "1a", 0.372, 0, 0.1198], ["Sn", "1a", 0.6326, 0, 0.8785], ["Sn", "1a", 0.8807, 0, 0.63], ["Sn", "1b", 0.1221, 0.5, 0.8784], ["Sn", "1b", 0.368, 0.5, 0.6257], ["Sn", "1b", 0.6241, 0.5, 0.3757], ["Sn", "1b", 0.8742, 0.5, 0.1205]], "relaxed_in": "r²SCAN", "starting_structure": "a calculated one from the Open Quantum Materials Database"}, "ground_state": {"method": "r²SCAN", "program": "our DFT code", "energy_above_hull_meV_per_atom": 32, "magnetic_order": "none"}, "notes_on_the_results": {"notes": ["Within 1.5 eV of the Fermi level the density of states, per eV and atom and averaged over about 0.1 eV, is highest (1.44) at −1.30 eV. It stays above half of that from −1.58 to −0.98 eV, which reaches beyond those 1.5 eV. Within 1.5 eV of the Fermi level it is lowest (0.11) at −0.10 eV."]}, "run_times": {"this_property": ["Our DFT code, r²SCAN single point with density of states (24 atoms, 120 k-points, 630-point k-mesh for the density of states): 14 min on 16 vCPUs (Intel Xeon)."]}}